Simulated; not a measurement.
{"formula": "Rb3SnSb3", "space_group": "Cm", "property": "band gap", "method": {"name": "HSE06, without phonons or spin–orbit coupling, but for the values that name the coupling", "program": "dft", "known_error": "In our tests on 27 semiconductors to which it gave under 1 eV, HSE06 missed the measured gap by 0.2 eV on average."}, "notes": ["The change that spin–orbit coupling makes to the gap is from HSE06 made self-consistent with it.", "In our tests on 16 gaps under 4 eV, HSE06 with the coupling was 0.2 eV narrower than measured on average, and it can be 1 eV narrower in an ionic crystal.", "Coordinates of k are in the reciprocal axes of the conventional cell."], "caution": "Some of these results are doubtful; see the notes after them.", "values": {"band_gap_eV": 0.16, "gap_type": "direct", "valence_top_at": "zone-boundary point k = (0, 0, 0.5)", "conduction_bottom_at": "zone-boundary point k = (0, 0, 0.5)", "least_direct_gap_eV": 0.16, "band_gap_with_spin_orbit_eV": 0.11, "least_direct_gap_with_spin_orbit_eV": 0.11}, "structure": {"cell": {"a": 18.232, "b": 4.339, "c": 7.199, "beta": 96.71}, "sites": [["Rb", "2a", 0, 0, 0], ["Rb", "2a", 0.2894, 0, 0.7418], ["Rb", "2a", 0.586, 0, 0.4981], ["Sn", "2a", 0.2065, 0, 0.2512], ["Sb", "2a", 0.3666, 0, 0.2415], ["Sb", "2a", 0.6678, 0, -0.0041], ["Sb", "2a", 0.918, 0, 0.4863]], "relaxed_in": "r²SCAN+rVV10", "starting_structure": "a calculated one, made by putting other elements into a structure from the Materials Project or the Crystallography Open Database and relaxing it with the learned potential PET-OMat"}, "ground_state": {"method": "r²SCAN+rVV10", "program": "dft", "energy_above_hull_meV_per_atom": 19, "band_gap_eV": 0.0, "band_gap_with_spin_orbit_eV": 0.0, "magnetic_order": "none"}, "notes_on_the_results": {"notes": ["In so narrow a gap the coupling may have inverted the bands, which this calculation doesn't check.", "The remaining notes are on the crystal's structure and ground state.", "The ground state's bands, in r²SCAN+rVV10, touch or overlap only slightly, and that functional can close a real gap."]}, "run_times": {"this_property": ["HSE06 single point with band energies, 9 runs (7 atoms): from 20 s (36 k-points, bands at 5 k-points) to 61 s (64 k-points, bands at 6 k-points) on 16 vCPUs (Intel Xeon), summing to 4.9 min.", "HSE06+SOC single point with band energies, 5 runs (7 atoms, 36 k-points): from 3.1 min (bands at 3 k-points) to 7.4 min (bands at 11 k-points) on 16 vCPUs (Intel Xeon), summing to 24 min.", "Together these used 7.8 vCPU-hours."]}}